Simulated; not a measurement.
{"formula": "Tl3BiS3", "space_group": "P2_1/m", "property": "spin–orbit splittings at the band edges", "method": {"name": "r²SCAN with spin–orbit coupling", "program": "dft", "known_error": "In our tests on 11 semiconductors with no atom heavier than tellurium, r²SCAN's split-off energies were typically 5% under the measured ones (in Carrier and Wei, arXiv:cond-mat/0403409), while its gaps are usually too narrow, and its spin splittings have had only one test against measurement (Sakano et al., arXiv:1205.3005)."}, "notes": ["The bands, and so the gap, were made self-consistent with spin–orbit coupling, with no atom moved.", "The crystal has an inversion, which with time reversal keeps every level twofold, so no band's spins are split.", "Coordinates of k are in the reciprocal axes of the conventional cell.", "The remaining notes are on the crystal's structure and ground state.", "The ground state's two gaps alone don't show whether spin–orbit coupling has inverted the bands.", "Without spin–orbit coupling, the gap in r²SCAN+rVV10 of a compound of Pb, Bi or Po can be far wider than the real one, as it is in PbTe and Bi₂Te₃.", "With spin–orbit coupling a gap in r²SCAN+rVV10 is usually too narrow, unless the bands are inverted, so it needn't be nearer the real one than the gap without."], "caution": "Some of these results are doubtful; see the notes after them.", "structure": {"cell": {"a": 8.456, "b": 4.102, "c": 11.733, "beta": 98.6}, "sites": [["Tl", "2e", 0.0997, 0.25, 0.3475], ["Tl", "2e", 0.1763, 0.25, 0.8557], ["Tl", "2e", 0.6724, 0.25, 0.8878], ["Bi", "2e", 0.6092, 0.25, 0.3824], ["S", "2e", 0.1634, 0.25, 0.6009], ["S", "2e", 0.5774, 0.25, 0.1442], ["S", "2e", 0.6265, 0.25, 0.6263]], "relaxed_in": "r²SCAN+rVV10", "starting_structure": "a calculated one from the Alexandria database"}, "values": {"r²SCAN_gap_without_the_coupling_eV": 0.97, "r²SCAN_gap_with_the_coupling_eV": 0.71, "valence_top_at": "near k = (0.1, 0, −0.15)", "conduction_bottom_at": "near k = (0, 0.45, 0)", "valence_spin_splitting_meV": 0, "valence_spin_splitting_coefficient_α_eV_Å": 0, "conduction_spin_splitting_meV": 0, "conduction_spin_splitting_coefficient_α_eV_Å": 0}, "ground_state": {"method": "r²SCAN+rVV10", "program": "dft", "energy_above_hull_meV_per_atom": 7, "magnetic_order": "none"}, "notes_on_the_results": {"notes": ["In so narrow a gap the coupling may have inverted the bands, which this calculation doesn't check.", "Without the coupling, neither edge is a threefold level that lies clear of the other bands, so no split-off energy is given.", "The remaining notes are on the crystal's structure and ground state.", "Learned potentials relaxed some other structures of this formula and put them higher, and DFT didn't calculate them, so one may still be lower."]}, "run_times": {"this_property": ["r²SCAN single point (14 atoms, 24 k-points): 16 s on 4 vCPUs (Intel Xeon).", "r²SCAN single point (14 atoms, 100 k-points): 8 s on 16 vCPUs (Intel Xeon).", "r²SCAN single point with band energies, 3 runs (14 atoms, 24 k-points): from 10 s (bands at 37 k-points) to 12 s (bands at 72 k-points) on 16 vCPUs (Intel Xeon), summing to 33 s.", "r²SCAN single point with band energies (14 atoms, 24 k-points, bands at 31 k-points): 32 s on 4 vCPUs (Intel Xeon).", "r²SCAN+SOC single point with band energies (14 atoms, 24 k-points, with a search for the band edges over many further k-points): 20 s on 16 vCPUs (Intel Xeon).", "Together these used 19 vCPU-minutes."]}}